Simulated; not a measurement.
{"title": "Selective deposition: HfI₄ [hafnium tetraiodide] on a layer of the inhibitor Si(nPr)(OMe)₃ [trimethoxy(propyl)silane] on amorphous HfO₂ with 6.7 OH per nm²", "layer": {"each_molecule_binds_by": "Si(nPr)(OMe)₃ + H* → SiC₅H₁₃O₂* + CH₄O", "molecules_in_the_full_cell": 3, "molecules_per_nm2": 2.5, "note": "The layer is taken as given here, whether or not it would form and last at a process's temperature."}, "notation": "A star marks what is bound to the surface, and an inhibitor's group is written as its formula in square brackets.", "series": [{"series": "Selective deposition: HfI₄ [hafnium tetraiodide] on a layer of Si(nPr)(OMe)₃ [trimethoxy(propyl)silane] on each surface", "what_changes": "the surface"}, {"series": "Selective deposition: each precursor on a layer of Si(nPr)(OMe)₃ [trimethoxy(propyl)silane] on amorphous HfO₂ with 6.7 OH per nm²", "what_changes": "the precursor"}, {"series": "Selective deposition: HfI₄ [hafnium tetraiodide] on a layer of each inhibitor on amorphous HfO₂ with 6.7 OH per nm²", "what_changes": "the inhibitor"}], "method": {"slab": "The slab was cut from a glass that the learned potential PET-MAD-S 1.6 quenched from the melt, and that r²SCAN+rVV10 relaxed to zero stress. Its lower part is held, and carries three split water molecules. That potential placed the water, and annealed the slab, and r²SCAN+rVV10 then chose among several forms. Learned potentials proposed the layer's packing. For this record DFT relaxed all but the 49 held atoms of the slab's 165 (Hf₂₈Si₃C₁₅H₅₀O₆₉), in a periodic cell of 11.05 by 10.82 Å at 92° (1.19 nm²) that is 35 Å high. Those atoms and that height are the full layer's.", "dft": "Plane-wave PAW DFT, with a cutoff of 540 eV (around which the plane waves fade out), the Γ point alone, Gaussian smearing of 0.01 eV and a dipole correction. Each gas is one molecule in a box, at the same cutoff. Structures were converged on r²SCAN+rVV10's own forces, to 0.05 eV/Å, or at worst 0.1, unless a doubt says otherwise, by our optimiser, in which a learned potential only chooses the next point. Each energy is then a single point with a search for lower electronic states, magnetic ones included. The values in HSE06-D3(BJ), optB88-vdW, rev-vdW-DF2 and ωB97M-V are such single points on r²SCAN+rVV10's structures, and not those methods' own minima or saddles.", "search": "The structures were proposed by the potential PET-MAD (PET-MAD-S 1.6, learned from r²SCAN without spin), with D3(BJ) added. For binding, the whole precursor was dropped on the layer from up to 32 starts, and the lowest were briefly annealed with the layer. A reaction's own start counts as bound too, unless the potential's way in to it has a hump that would hinder it. A lower start behind such a hump is noted, or listed as a reaction if it binds by over 1.8 eV. Each search's energies count from the lowest, in DFT, of a few forms of the layer alone, among them any lower one that it had itself made. These reactions were searched, unless a note says otherwise: the sort that is fastest on the clean face and up to two others, at the roomiest places that the layer leaves, and the likeliest of a few sorts of attack on the inhibitor. For each, the precursor was lowered into the layer from up to 32 starts, held with its bonds half made, and annealed. The lowest structures were climbed to saddles, or scanned along those bonds. Where the top was low, the precursor was also drawn back out by stages, to look for a higher point on its way in. DFT then converged the best path's top and its products, but didn't follow the path between them. A saddle has a negative curvature in DFT along the reacting bonds, and may have soft unstable motions besides. Where none was reached, the top is a structure that springs held, without the springs' energy, which can lie above or below the true saddle. Where the way in has a top too, the values are for the one whose free energy at 500 K is estimated to be higher, and each rate takes whichever is higher by its own method and temperature. One search or more was repeated with springs that keep the face's reacting atoms or the attacked inhibitor in place, as its first path had strayed. That can also bar a real path, such as one that pulls an atom out of the face. A second learned potential also annealed some of the best structures, and its structure is used where DFT found that clearly lower. A lower pose or path, or another reaction altogether, may exist.", "states": "All of these are r²SCAN+rVV10's, unless a key names another method. An atom's number is its place in the cell, and a bonded neighbour is any atom within about 1.3 times the sum of the covalent radii, which at a saddle can be a mere contact. Energies count from the surface before the step, with any arriving gas far away. A slab's gap and edges are those of the whole thin slab at its k-points, surface states and underside included, so they aren't the material's own. The dipole is the whole cell's, and is positive where its positive end is on top. The room above a site is the mean distance to the inhibitors' nearest heavy atom from points 1.5, 3 and 4.5 Å above it, each counted up to 6 Å. Positions are those of the precursor and the atoms that hold it, with the vacuum along +z.", "rates": "Rates are by transition-state theory, from each named method's energies on r²SCAN+rVV10's structures, with a value for each temperature. The spread is the range of the methods' logarithms. rev-vdW-DF2 and optB88-vdW are close kin, so their agreement shows little. Gases are ideal, with their translation, rigid rotation, symmetry number and spin. Calculated vibrations are r²SCAN+rVV10's harmonic ones, of the whole molecule and of the surface's light atoms that it engages. A small imaginary one counts as real, and any under 50 cm⁻¹ is raised to that. Vibrations from the clean face are r²SCAN+rVV10's harmonic ones for the same sort of state without the inhibitor, so they leave out any entropy that crowding takes. Estimated vibrations come from a rule of ours, which turns a gas's rigid motions into soft vibrations and is fitted to calculated ones, so their prefactors are only typical ones. On 919 calculated states, most of them outside that fit, it misses the free energy's thermal part by 12% on average (about 13-fold in a rate at 280 °C), and by far more with bulky ligands, so it's shifted to match a like calculated state where there is one. Every site is taken to cover 0.2 nm², to match the calculated one, to ignore its neighbours and to trap each molecule that strikes it while it's empty. Desorption follows from that by detailed balance. “At once” marks a constant over kT/h, about 10¹³ s⁻¹, where this theory fails and no spread is given. A reaction's rate is how fast an unreacted site is converted for good, if that were its only reaction. A product can fall back until its by-product leaves, or until a further step uses it up, which is assumed to take a second. Only the time that a site spends unreacted is counted, so a rate can exceed that step's. The rate includes the wait for a molecule, so it can't exceed the collisions, and methods that all reach that limit may still differ on the barrier. Tunnelling, other conformers and a weakly bound molecule's free gliding are left out, so the spread isn't the whole error. These are single steps on an ideal face, and not rates of growth."}, "known_errors": ["This method's transition states missed our check against measurements: r²SCAN+rVV10 put 18 of 19, mostly of small molecules on silicon and metals, lower against the gas than experiments do, and was off by 0.38 eV on average (76% of their mean size, or 3.7 decades in a rate at 250 °C), and rev-vdW-DF2 by 0.30 eV (59%). A second check judged r²SCAN+rVV10's mean errors by pass marks that we fixed beforehand. Its measurements are mostly of small molecules, and its desorptions mostly of weakly bound ones, near 200 K. The 55 free-energy barriers to desorption from metals were 22% off, mostly too high, which passes, but is no better than guessing one value for all (rev-vdW-DF2 was 30% off, mostly too low, and misses). Without Au and Ag r²SCAN+rVV10's error is 32%, which would miss. The 31 on bare oxides and graphite were 18% off, which passes (rev-vdW-DF2 was 29% off, and misses). The 20 prefactors of desorption were 1.5 decades off, mostly too high, which only just passes, but is no better than guessing one value for all. The 16 free-energy barriers to a first reaction on metals were 26% off, mostly too low, which misses (rev-vdW-DF2 was 26% off, mostly too low, and misses). The 14 free-energy barriers to a layer's decomposition on metals were 51% off, mostly too high, which misses, and is no better than guessing one value for all (rev-vdW-DF2 was 50% off, and misses). The worst was four times too high, in a perfect layer that left its fragments no free site, and 3 more layers gave no value. The 10 chances that a precursor reacts at a collision were 4.2 decades off, too high in 8, which misses, and is no better than guessing one value for all (rev-vdW-DF2 was 4.0 decades off, too high in 8, and misses). About half of those references are our estimates from the dose that saturates a face, whereas the calculation is for its best site. The 12 chances that H₂ or CH₄ reacts at a collision with a metal were 1.6 decades off, too high in 12, which passes (rev-vdW-DF2 was 1.0 decades off, too high in 10, and passes). The 43 full layers' densities were 27% off, which misses. On metals the outcome was right for 42 of 43 molecules that react on heating, and 18 of 27 that leave whole, which misses. Another 5 of its slowest cases hadn't ended. No rate was checked for a precursor of Mo, Ru or Hf, on a native oxide, or for any precursor on a layer.", "The layer is one packing in a small periodic cell, on an ideal slab, and a missing molecule repeats in every cell. A real layer has a range of gaps, and boundaries and dirt, and can spread aside to make room. A co-reactant can also change it, as by hydrolysing a silane's remaining ligands. So these numbers don't say whether a real film grows. No barrier in a layer has been checked against a measurement.", "Forty cases on layers were searched again, from another seed and with twice the effort. In r²SCAN+rVV10, 76 bound states moved by 0.06 eV on average (5% of the binding), and three were lower by 0.2 to 0.9 eV. 126 reactions' tops moved by 0.15 eV (13% of their mean distance from the gas's level): 12 were lower by 0.2 to 1.3 eV, and 14 higher by 0.2 to 1.0. So the fastest rate at 250 °C moved over a hundredfold on 17 of 75 faces. Both searches share their potentials and their rules for sites, and can miss the same path.", "Outside the rates, energies are electronic ones, extrapolated to no smearing, with no zero-point, thermal or entropy terms and no spin–orbit coupling. They hold for this slab and coverage, and the slab's size wasn't varied for this case.", "These are calculated steps on ideal slabs, and no forecast of whether or where a film grows, even where the methods agree. A rule that we built on such steps called 22 of 50 published cases of selective deposition rightly (44%), where always saying “no selectivity” gets 25."], "doubts": ["This is one patch of 1.2 nm² of one glass, whose sites differ from each other and from other patches'."], "on_the_full_layer": {"the_layer_alone": {"room_above_the_roomiest_site_Å": 3.0, "gap_eV": {"r²SCAN+rVV10": 4.29, "HSE06-D3(BJ)": 4.88}, "band_edges_from_the_vacuum_eV": {"r²SCAN+rVV10": {"highest_filled": -4.86, "lowest_empty": -0.58}, "HSE06-D3(BJ)": {"highest_filled": -5.52, "lowest_empty": -0.64}}, "dipole_e_Å": 0.98}, "binding": {"value": {"quantity": "adsorption energy of the whole precursor, which is negative where it binds", "eV": {"r²SCAN+rVV10": -0.54, "HSE06-D3(BJ)": -0.78, "optB88-vdW": -0.74, "rev-vdW-DF2": -0.48, "ωB97M-V": -0.66}, "agreement": "The slab's 5 methods with dispersion agree on the sign, and span 0.30 eV, or 56% of r²SCAN+rVV10's value."}, "held_by": "no bond or hydrogen bond, going by distances", "shortest_distances_Å": {"its I to an inhibitor's H": 3.15}, "height_of_its_Hf_above_the_undisturbed_layer's_highest_heavy_atom_Å": 1.8, "bader_charge_of_the_bound_molecule_e": 0.04}, "reactions": [{"sort": "exchange of its I with the face's O–H", "equation": "O–H* + HfI₄ → O–HfI₃* + HI"}, {"sort": "an attack at the O that anchors the inhibitor, with a ligand going to the face's Hf", "equation": "[C₅H₁₃O₂Si]* + HfI₄ → I* + [C₅H₁₃O₂Si]HfI₃*", "outcome": "Its products didn't keep their bonds as DFT relaxed them."}], "not_searched": ["The clean face's reaction HfI₄ → HfI₃* + I* wasn't searched here."], "rates": {"celsius": [150, 250, 350], "gas_pressure_Pa": 10, "log10_collisions_with_a_site_per_second": [4.0, 3.9, 3.9], "the_whole_molecule": {"vibrations": "estimated", "entropy_of_adsorption_J_per_mol_K_at_250_C_and_1_bar": -193, "desorption": {"log10_rate_constant_per_second": {"r²SCAN+rVV10": [12.7, "at once", "at once"], "rev-vdW-DF2": ["at once", "at once", "at once"], "optB88-vdW": [10.3, 11.8, 12.7], "HSE06-D3(BJ)": [9.8, 11.4, 12.4], "ωB97M-V": [11.3, 12.5, "at once"]}}, "log10_share_of_sites_taken_if_it_did_not_react": {"r²SCAN+rVV10": [-8.7, -9.8, -10.4], "rev-vdW-DF2": [-9.4, -10.3, -10.9], "optB88-vdW": [-6.3, -7.8, -8.8], "HSE06-D3(BJ)": [-5.8, -7.4, -8.5], "ωB97M-V": [-7.3, -8.6, -9.5], "spread": [3.6, 2.9, 2.4]}}, "reactions": [{"equation": "O–H* + HfI₄ → O–HfI₃* + HI"}]}}, "on_the_layer_with_one_molecule_missing": {"the_layer_alone": {"room_above_the_roomiest_site_Å": 4.0, "gap_eV": {"r²SCAN+rVV10": 4.29, "HSE06-D3(BJ)": 5.03}, "band_edges_from_the_vacuum_eV": {"r²SCAN+rVV10": {"highest_filled": -4.99, "lowest_empty": -0.7}, "HSE06-D3(BJ)": {"highest_filled": -5.66, "lowest_empty": -0.63}}, "dipole_e_Å": 0.9}, "binding": {"value": {"quantity": "adsorption energy of the whole precursor, which is negative where it binds", "eV": {"r²SCAN+rVV10": -1.37, "HSE06-D3(BJ)": -1.87, "optB88-vdW": -1.54, "rev-vdW-DF2": -1.17, "ωB97M-V": -1.72}, "agreement": "The slab's 5 methods with dispersion agree on the sign, and span 0.70 eV, or 51% of r²SCAN+rVV10's value."}, "held_by": "bonding of its Hf to the face's O", "shortest_distances_Å": {"its Hf to the face's O": 2.05}, "height_of_its_Hf_above_the_undisturbed_layer's_highest_heavy_atom_Å": -1.0, "bader_charge_of_the_bound_molecule_e": -0.04, "changes_among_the_surface's_own_bonds": "Hf79–O96 parted"}, "reactions": [{"sort": "exchange of its I with the face's O–H", "equation": "O–H* + HfI₄ → O–HfI₃* + HI"}, {"sort": "an attack at the O that anchors the inhibitor, with a ligand going to the face's Hf", "equation": "[C₅H₁₃O₂Si]* + HfI₄ → I* + [C₅H₁₃O₂Si]HfI₃*", "outcome": "Its products didn't keep their bonds as DFT relaxed them."}], "not_searched": ["The clean face's reaction HfI₄ → HfI₃* + I* wasn't searched here."], "rates": {"celsius": [150, 250, 350], "gas_pressure_Pa": 10, "log10_collisions_with_a_site_per_second": [4.0, 3.9, 3.9], "the_whole_molecule": {"vibrations": "estimated", "entropy_of_adsorption_J_per_mol_K_at_250_C_and_1_bar": -214, "desorption": {"log10_prefactor_per_second_at_250_C": 18.9, "arrhenius_activation_energy_eV_at_250_C": {"r²SCAN+rVV10": 1.39, "rev-vdW-DF2": 1.18, "optB88-vdW": 1.55, "HSE06-D3(BJ)": 1.88, "ωB97M-V": 1.73}, "log10_rate_constant_per_second": {"r²SCAN+rVV10": [2.3, 5.5, 7.7], "rev-vdW-DF2": [4.8, 7.5, 9.3], "optB88-vdW": [0.4, 3.9, 6.3], "HSE06-D3(BJ)": [-3.6, 0.7, 3.6], "ωB97M-V": [-1.8, 2.2, 4.9], "spread": [8.4, 6.8, 5.7]}}, "log10_share_of_sites_taken_if_it_did_not_react": {"r²SCAN+rVV10": [0.0, -1.6, -3.7], "rev-vdW-DF2": [-0.9, -3.6, -5.4], "optB88-vdW": [0.0, -0.3, -2.4], "HSE06-D3(BJ)": [0.0, 0.0, -0.2], "ωB97M-V": [0.0, 0.0, -1.0], "spread": [0.9, 3.6, 5.2]}}, "reactions": [{"equation": "O–H* + HfI₄ → O–HfI₃* + HI"}]}}, "run_times": ["annealing of the layer with the learned potential PET-MAD and D3(BJ), 2 runs (145 to 165 atoms): 1,157 to 1,315 s each on 16 vCPUs (AMD EPYC).", "search for the precursor's poses on the layer with the learned potential PET-MAD and D3(BJ), 2 runs (150 to 170 atoms): 728 to 935 s each on 16 vCPUs (AMD EPYC).", "search for the precursor's reaction in the layer with the learned potential PET-MAD and D3(BJ), 5 runs (150 to 170 atoms): 2,706 to 4,641 s each on 16 vCPUs (AMD EPYC, Intel Xeon).", "r²SCAN+rVV10 relaxation of a molecule in the DFT code, with the learned potential PET-MAD choosing the steps, 2 runs (2 to 5 atoms): 14 to 18 s each on 8 vCPUs (AMD EPYC).", "r²SCAN+rVV10 single point of a molecule in the DFT code, with a search for lower electronic states, 2 runs (2 to 5 atoms): 31 to 34 s each on 8 vCPUs (AMD EPYC).", "r²SCAN+rVV10 relaxation, with the learned potential PET-MAD choosing the steps, 15 runs (145 to 170 atoms): 28 to 751 s each on 16 vCPUs (AMD EPYC, Intel Xeon).", "anneals by molecular dynamics, and relaxations with a learned potential, and not DFT, 4 runs (150 to 170 atoms): 120 to 215 s each on one shared H100.", "r²SCAN+rVV10 single point, with a search for lower electronic states, 9 runs (145 to 170 atoms): 184 to 768 s each on 16 vCPUs (AMD EPYC, Intel Xeon).", "r²SCAN+rVV10 search for a saddle in the DFT code, with the learned potential PET-MAD choosing the steps, 2 runs (170 atoms): 176 to 412 s each on 16 vCPUs (AMD EPYC, Intel Xeon).", "rev-vdW-DF2 single point, with a search for lower electronic states, 2 runs (145 to 165 atoms): 71 to 127 s each on 16 vCPUs (AMD EPYC, Intel Xeon).", "optB88-vdW single point, with a search for lower electronic states, 2 runs (145 to 165 atoms): 65 to 92 s each on 16 vCPUs (AMD EPYC).", "HSE06-D3(BJ) single point, with a search for lower electronic states (165 atoms): 535 s on 16 vCPUs (AMD EPYC).", "ωB97M-V single point, with a search for lower electronic states (165 atoms): 1,956 s on 16 vCPUs (AMD EPYC).", "rev-vdW-DF2 single point of a molecule in the DFT code, with a search for lower electronic states, 2 runs (2 to 5 atoms): 19 to 20 s each on 8 vCPUs (AMD EPYC).", "optB88-vdW single point of a molecule in the DFT code, with a search for lower electronic states, 2 runs (2 to 5 atoms): 20 to 61 s each on 8 vCPUs (AMD EPYC, Intel Xeon).", "HSE06-D3(BJ) single point of a molecule in the DFT code, with a search for lower electronic states (5 atoms): 12 s on one H200.", "ωB97M-V single point of a molecule in the DFT code, with a search for lower electronic states (5 atoms): 14 s on one H200.", "HSE06-D3(BJ) single point of a molecule in the DFT code, with a search for lower electronic states (2 atoms): 22 s on 8 vCPUs (AMD EPYC).", "ωB97M-V single point of a molecule in the DFT code, with a search for lower electronic states (2 atoms): 65 s on 8 vCPUs (AMD EPYC).", "rev-vdW-DF2 single points on 4 structures in the DFT code, with a search for lower electronic states (170 atoms): 665 s on 16 vCPUs (Intel Xeon).", "optB88-vdW single points on 4 structures in the DFT code, with a search for lower electronic states (170 atoms): 979 s on 16 vCPUs (Intel Xeon).", "HSE06-D3(BJ) single points on 4 structures in the DFT code, with a search for lower electronic states (170 atoms): 6,176 s on 16 vCPUs (Intel Xeon).", "ωB97M-V single points on 4 structures in the DFT code, with a search for lower electronic states (170 atoms): 24,065 s on 16 vCPUs (Intel Xeon).", "r²SCAN+rVV10 force constants by finite differences in the DFT code, 2 runs (165 to 170 atoms): 1,299 to 2,652 s each on 16 vCPUs (Intel Xeon).", "r²SCAN+rVV10 force constants by finite differences in the DFT code (5 atoms): 134 s on 8 vCPUs (AMD EPYC).", "r²SCAN+rVV10 held relaxation, with the learned potential PET-MAD choosing the steps (150 atoms): 69 s on 16 vCPUs (AMD EPYC).", "HSE06-D3(BJ) single point, with a search for lower electronic states (145 atoms): 25 s on one H100.", "ωB97M-V single point, with a search for lower electronic states (145 atoms): 50 s on one H100.", "rev-vdW-DF2 single points on 3 structures in the DFT code, with a search for lower electronic states (150 atoms): 838 s on 16 vCPUs (Intel Xeon).", "optB88-vdW single points on 3 structures in the DFT code, with a search for lower electronic states (150 atoms): 194 s on 16 vCPUs (AMD EPYC).", "HSE06-D3(BJ) single points on 3 structures in the DFT code, with a search for lower electronic states (150 atoms): 4,453 s on 16 vCPUs (Intel Xeon).", "ωB97M-V single points on 3 structures in the DFT code, with a search for lower electronic states (150 atoms): 5,851 s on 16 vCPUs (AMD EPYC)."]}